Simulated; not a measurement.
{"formula": "YMnCoB2", "space_group": "I-4m2", "property": "magnetic ground state among collinear orders", "method": {"name": "r²SCAN", "program": "dft", "known_error": "On metals of V to Ni other than oxides and halides in our tests, it told rightly whether a magnet has a net moment or is an antiferromagnet in 82 of 96, made strong magnets' net moments 14% too large on average, and gave moments to 13 of 22 that have no magnetic order. Its competing phases and elements may have used any of our builds. Put on one zero, their energies agreed within 0.13 meV per atom in nine of ten, but about one magnetic run in fifty ended in another state."}, "notes": ["The moments are spins alone, and a site's is that within a sphere whose radius is about 0.4 of its atom's shortest bond.", "Moments that are too large can reverse the polarisation's sign, as they do in iron.", "r²SCAN puts the magnetic metals Cr, Fe and Co too low in energy beside many of their compounds, so one that has been made can seem unstable, most of all where that element is among its competing phases.", "In our tests r²SCAN made most magnetic metals' net moments too large, a few by over half. A weak moment can be several times too large, and even a large one may not be real."], "caution": "Some of these results are doubtful; see the notes after them.", "values": {"magnetic_order": "ferromagnetic", "kind_of_order_is_decided_in_this_method": true, "net_moment_μB_per_formula_unit": 2.18, "magnetisation_T": 0.42, "site_moments_μB": {"Y": -0.06, "Mn": 2.1, "Co": 0.33, "B": -0.11}, "spin_polarisation_at_fermi_level_percent": -15, "list_of_orders": [{"order": "parallel spins", "energy_meV_per_magnetic_atom": 0}, {"order": "spins opposed in none of the Mn–Mn pairs at 3.53 Å and half at 5.46 Å", "energy_meV_per_magnetic_atom": 29}, {"order": "spins opposed in none of the Mn–Mn pairs at 3.53 Å and all at 5.46 Å", "energy_meV_per_magnetic_atom": 45}, {"order": "spins opposed in half of the Mn–Mn pairs at 3.53 Å and half at 5.46 Å", "energy_meV_per_magnetic_atom": 247}, {"order": "spins opposed in all of the Mn–Mn pairs at 3.53 Å and half at 5.46 Å", "energy_meV_per_magnetic_atom": 348}]}, "structure": {"cell": {"a": 3.535, "c": 9.718}, "sites": [["Y", "2a", 0, 0, 0], ["Mn", "2c", 0, 0.5, 0.25], ["Co", "2d", 0, 0.5, 0.75], ["B", "4e", 0, 0, 0.3578]], "relaxed_in": "r²SCAN", "starting_structure": "a calculated one from the Alexandria database"}, "ground_state": {"method": "r²SCAN", "program": "dft", "energy_above_hull_meV_per_atom": 61}, "notes_on_the_results": {"notes": ["By their coarse meshes of k-points, the list's energies can be several meV off.", "The polarisation is averaged over about 0.1 eV, and is negative since it favours the minority spin.", "This is the lowest state found from 16 collinear starts. The list's distances and energies, per Mn, are from rougher runs with fewer k-points, on the structure relaxed from parallel spins. With the two compared states relaxed and with the full k-points, the best other state of short period (spins opposed in none of the pairs at 3.53 Å and all at 5.46 Å) lies 42 meV per Mn higher. An order that turns over less often, as with two layers up and two down, or unevenly, as with one spin in four, lies closer to parallel spins, at +27 meV per Mn with the full k-points, but isn't counted as the best other state. The list leaves out the state without moments, which lies at +618."]}}